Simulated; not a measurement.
{"formula": "CaNpS3", "space_group": "Pnma", "property": "magnetic ordering temperature, exchange couplings and magnons", "method": {"name": "r²SCAN linear response, with a classical Monte Carlo", "program": "The DFT code and UppASD 6.0.2", "known_error": "Our tests had too few crystals with such spins to give its error."}, "notes": ["These values belong to the calculated collinear order, which may well not be the real one, and another order would have others.", "The spins are turned slightly, with all the electrons free to relax, and the energy is mapped on E = −Σ J e·e over pairs of unit vectors, so a positive J favours parallel spins.", "The response is on a k-mesh of 64 points, with 212 empty bands and a smearing of 0.05 eV.", "The Curie–Weiss temperature is much rougher than an ordering temperature, and can have the wrong sign where couplings compete.", "With the same couplings, quantum spins S would have mean-field and Curie–Weiss temperatures (S + 1)/S times as large as these classical ones.", "The remaining notes are on the crystal's structure and ground state.", "A partly filled 5f shell has several states in r²SCAN, and a calculation can end in one that is up to 0.1 eV per atom above the lowest, with another gap and another ranking of the magnetic orders.", "The ground state's moments on neptunium are the spins alone, without the orbital moments that spin–orbit coupling brings. The real moments on neptunium, and their order, may be quite different, or they may vanish.", "r²SCAN puts the filled 5f levels of neptunium too high and the empty ones too low, so the real gap may be much wider than r²SCAN's.", "r²SCAN can choose the wrong magnetic order, or give one to a crystal that really has none."], "caution": "Some of these results are doubtful; see the notes after them.", "values": {"curie_temperature_K": null}, "structure": {"cell": {"a": 7.521, "b": 4.002, "c": 15.181}, "sites": [["Ca", "4c", 0.1094, 0.25, 0.2149], ["Np", "4c", 0.2632, 0.25, 0.9592], ["S", "4c", 0.0137, 0.25, 0.4042], ["S", "4c", 0.1707, 0.25, 0.7869], ["S", "4c", 0.3735, 0.25, 0.5611]], "relaxed_in": "r²SCAN", "starting_structure": "a calculated one from the Alexandria database"}, "ground_state": {"method": "r²SCAN", "program": "dft", "energy_above_hull_meV_per_atom": 42, "magnetic_order": "ferromagnetic", "kind_of_order_is_decided_in_this_method": false}, "notes_on_the_results": {"notes": ["Because of the f moments of Np, none of the figures below is given as a value.", "In this calculation it is an insulator. Its spins are Np 3.00 μB, with what they induce around them. Spin–orbit coupling is left out, and the functional describes the f moments of Np badly, so what follows may be far from the truth.", "The chief couplings in meV, each with the first atom's number of such neighbours: Np–Np +4.50 (2 at 4.00 Å), +4.55 (2 at 4.27 Å), −0.56 (2 at 4.61 Å), +0.21 (2 at 7.38 Å).", "All of one atom's couplings add up to: Np +17.3 meV. The model fades them out between 7 and 14 Å, and each sum is of the faded ones, though the chief couplings are given whole.", "Cooled in UppASD, the model ends in a spiral or canted state, 0.75 meV per spin below this order. That gain is 8.0% of the cooled state's energy. In that state the Np–Np pairs at 4.61 Å that are parallel in this order have a mean cosine of −1.00, and the Np–Np pairs at 7.30 Å that are parallel in this order have a mean cosine of −1.00.", "In a classical Monte Carlo (UppASD) the cooled state orders at 21 K, against 73 K in mean field. That state isn't the collinear order that was calculated. In one direction its order has next to no stiffness, since its layers or chains are hardly coupled or since couplings cancel, and a lone layer or chain of such spins never quite orders. So the Monte Carlo's figure is only an estimate: the temperature at which the order spreads across the finite sample that was simulated, or across one of its layers. Whether and where the real crystal orders would depend on its anisotropy and on quantum fluctuations, which are left out. The Curie–Weiss temperature is +67 K for these classical spins.", "In our tests this response put near neighbours' couplings up to about 4 meV too far in favour of the order that it started from. With couplings as weak as these, that can decide whether the order is stable, and raise its temperature and its magnons' energies and speeds.", "The remaining notes are on the crystal's structure and ground state.", "The magnetic order is undecided, since the states that were compared may fill their orbitals differently."]}, "run_times": {"this_property": ["r²SCAN single point (20 atoms, 36 k-points, spin-polarised, light settings): 12 min on 4 vCPUs (Intel Xeon).", "r²SCAN single point with exchange couplings (20 atoms, 64 k-points, spin-polarised): 18 min on 16 vCPUs (Intel Xeon).", "UppASD, classical Heisenberg Monte Carlo temperature scan with the model's ground state (4 spins and 180 couplings per cell, supercells of some thousands of spins): 40 s on 16 vCPUs (Intel Xeon).", "Together these used 5.7 vCPU-hours."]}}